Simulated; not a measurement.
{"formula": "LaMnAl4", "space_group": "Pmma", "property": "altermagnetism and spin splitting", "method": {"name": "r²SCAN", "program": "dft", "known_error": "Its classing of a given order agreed with a second analysis for all 137 antiferromagnets in our tests, so it is as sure as the calculated order and structure."}, "notes": ["The remaining notes are on the crystal's structure and ground state.", "r²SCAN can give a metal moments that are too large, or that the real one lacks, and can choose the wrong order."], "values": {"is_altermagnet": false, "largest_spin_moment_within_a_sphere_μB": 2.42}, "structure": {"cell": {"a": 7.817, "b": 4.123, "c": 7.034}, "sites": [["La", "2e", 0.25, 0, 0.3811], ["Mn", "2e", 0.25, 0, 0.8015], ["Al", "2a", 0, 0, 0], ["Al", "2f", 0.25, 0.5, 0.0401], ["Al", "4j", 0.0639, 0.5, 0.7041]], "relaxed_in": "r²SCAN", "starting_structure": "a calculated one from the Alexandria database"}, "ground_state": {"method": "r²SCAN", "program": "dft", "energy_above_hull_meV_per_atom": 63, "magnetic_order": "antiferromagnetic"}, "notes_on_the_results": {"notes": ["In the calculated order, spins are parallel out to 4.12 Å, and opposed in all of the Mn–Mn pairs at 4.80 Å and in all at 5.77 Å. The real crystal's pattern can be another.", "It isn't an altermagnet, since an inversion takes one spin's atoms to the other's, which makes the two spins' bands the same at every k-point. None of the orders that were searched is one."]}}